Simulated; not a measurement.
{"formula": "CsLi2(NH2)3", "space_group": "Cmcm", "property": "dielectric response", "method": {"name": "r²SCAN perturbation theory for the field, and r²SCAN+rVV10 finite displacements for the vibrations, at 0 K", "program": "dft", "known_error": "In our tests against measurements, in r²SCAN, electronic permittivities of main-group and closed-shell compounds were typically 4% too high (65 crystals), but no tested crystal was molecular or hydrogen-bonded."}, "notes": ["Harmonic stretches of bonds to H lie several per cent above the real ones.", "The indices and the reflectance, at normal incidence, hold well below the gap and above the vibrations, and the polarisability is by Clausius and Mossotti's relation. A single permittivity is a mean over directions, and the single index and the reflectance follow from the mean electronic permittivity. The principal indices are listed lowest first, and the birefringence is their spread.", "Tensors have x along a and y in the plane of a and b, and a Born tensor is that of the atom at its site's listed position, with a row for each direction of the field. An element's sites are numbered in the structure's order.", "The listed frequencies are harmonic, at Γ and transverse, with each degenerate set given once, and a negative one is imaginary. Stability away from Γ wasn't calculated.", "The remaining notes are on the crystal's structure and ground state.", "The gap in r²SCAN+rVV10 is typically 20 to 30% too narrow, by our tests."], "caution": "The crystal's structure or ground state is in some doubt; see the notes after the results.", "values": {"static_permittivity": null, "electronic_permittivity": 2.78, "ionic_permittivity": null, "refractive_index": 1.67, "principal_refractive_indices": [1.626, 1.631, 1.74], "birefringence": 0.114, "reflectance_below_the_gap": 0.062, "electronic_polarisability_Å3_per_formula_unit": 11.3, "static_permittivity_tensor": null, "electronic_permittivity_tensor": [[2.66, 0, 0], [0, 2.64, 0], [0, 0, 3.03]], "born_charges_e": [{"site": "Cs", "mean": 1.27, "tensor": [[1.29, 0, 0], [0, 1.32, 0], [0, 0, 1.2]]}, {"site": "Li", "mean": 0.94, "tensor": [[0.95, 0, 0], [0, 0.93, 0], [0, 0.01, 0.94]]}, {"site": "N1", "mean": -1.26, "tensor": [[-1.04, 0, 0], [0, -1.02, 0], [0, 0, -1.73]]}, {"site": "N2", "mean": -1.22, "tensor": [[-1.01, 0.01, 0], [-0.06, -1.01, 0], [0, 0, -1.65]]}, {"site": "H1", "mean": 0.13, "tensor": [[0, -0.23, 0], [-0.2, 0.02, 0], [0, 0, 0.36]]}, {"site": "H2", "mean": 0.07, "tensor": [[-0.24, 0.17, 0], [0.17, 0.15, 0], [0, 0, 0.3]]}, {"site": "H3", "mean": 0.08, "tensor": [[0.18, -0.1, 0], [-0.11, -0.25, 0], [0, 0, 0.32]]}], "infrared_active_frequencies_cm-1": [-123, 60, 75, 90, 193, 227, 232, 262, 311, 313, 352, 385, 399, 422, 437, 503, 539, 565, 566, 1545, 1546, 1603, 3394, 3416, 3421, 3466, 3494, 3495], "permittivity_that_each_adds": null, "other_optical_frequencies_cm-1": [-75, 26, 36, 45, 51, 85, 88, 176, 196, 222, 230, 231, 244, 246, 295, 309, 313, 319, 321, 324, 349, 411, 415, 422, 434, 448, 504, 518, 547, 554, 554, 574, 1544, 1545, 1588, 3393, 3415, 3421, 3465, 3494, 3496], "highest_polar_longitudinal_frequency_cm-1": 3497}, "structure": {"cell": {"a": 8.626, "b": 10.992, "c": 5.362}, "sites": [["Cs", "4c", 0, 0.2052, 0.25], ["Li", "8e", 0.3561, 0, 0], ["N", "4c", 0, 0.5966, 0.25], ["N", "8g", 0.2268, 0.9027, 0.25], ["H", "8g", 0.0913, 0.6559, 0.25], ["H", "8g", 0.1181, 0.9397, 0.25], ["H", "8g", 0.2026, 0.812, 0.25]], "relaxed_in": "r²SCAN+rVV10", "starting_structure": "a measured one from the Crystallography Open Database"}, "ground_state": {"method": "r²SCAN+rVV10", "program": "dft", "energy_above_hull_meV_per_atom": 0, "magnetic_order": "none"}, "notes_on_the_results": {"notes": ["The static permittivity is too unsure to count as a result. A vibration at Γ is imaginary, at 123i cm⁻¹, so in r²SCAN+rVV10 the crystal would distort, unless zero-point motion or heat holds it. The ions' response holds only at a minimum. Moving the atoms along the vibration at 123i cm⁻¹ would lower the space group to Cmc2_1. From the electrons and the real vibrations alone, the static permittivity would be 7.71 along a, 8.13 along b and 11.9 along c, with a mean of 9.26. That leaves out a polar vibration that came out imaginary or at zero, so a real crystal's value may be far higher for a field along that vibration's dipole.", "The lowest optical vibration's kinetic energy is 77% H and 16% Li, and the highest one's 92% H.", "By site, the lowest vibration's kinetic energy is 60% H3, 16% Li and 11% H2.", "The structure's symmetry forbids piezoelectricity.", "The remaining notes are on the crystal's structure and ground state.", "Learned potentials relaxed some other structures of this formula and put them higher, and DFT didn't calculate them, so one may still be lower."]}, "run_times": {"this_property": ["r²SCAN+rVV10 finite-difference Γ-point phonons with their ground state (24 atoms, 75 k-points): 85 s on 16 vCPUs (AMD EPYC).", "r²SCAN DFPT permittivity and Born charges with their ground state (24 atoms, 75 k-points, further k-points of its own for the field's response): 15 s on 16 vCPUs (AMD EPYC).", "Together these used 27 vCPU-minutes."]}}